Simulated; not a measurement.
{"formula": "Bi2MgInO6", "space_group": "R3", "property": "a calculation that gave no result", "of": {"calculation": "a fit to the energies of spin orders", "settings": {"transition": "Curie"}}, "method": {"name": "a fit to the energies of spin orders, for the crystal as relaxed in r²SCAN", "program": "The DFT code for the ground state"}, "notes": ["The remaining notes are on the crystal's structure and ground state.", "The gap of an oxide of Zn, Cd, In or tetravalent Sn in r²SCAN is often half the real one.", "r²SCAN can choose the wrong magnetic order, or give one to a crystal that really has none."], "caution": "The crystal's structure or ground state is in some doubt; see the notes after the results.", "structure": {"cell": {"a": 5.666, "c": 14.565}, "sites": [["Bi", "3a", 0, 0, 0], ["Bi", "3a", 0, 0, 0.4911], ["Mg", "3a", 0, 0, 0.7106], ["In", "3a", 0, 0, 0.2133], ["O", "9b", 0.063, 0.6969, 0.2771], ["O", "9b", 0.0782, 0.3586, 0.7733]], "relaxed_in": "r²SCAN", "starting_structure": "a calculated one from the Alexandria database"}, "ground_state": {"method": "r²SCAN", "program": "dft", "energy_above_hull_meV_per_atom": 85, "magnetic_order": "ferromagnetic", "kind_of_order_is_decided_in_this_method": false}, "notes_on_the_results": {"notes": ["The calculation in r²SCAN gave no ordering temperature. The couplings were to be fitted to the energies of collinear orders. 13 runs were made, in cells of up to 20 atoms, of which 8 are left out, for moments that changed their sizes or directions. The k-meshes have 75 to 125 points. That leaves too few to fix the couplings, so there are no values. Spins that turn over or change size with their order don't follow a Heisenberg model.", "The remaining notes are on the crystal's structure and ground state.", "The magnetic order is undecided, since the lowest states are too close to rank with confidence.", "The gap depends on the order: in r²SCAN and on the same k-points, another state, with opposed spins and no net moment, has a gap that is 0.08 eV wider.", "By the formula's charges, its Bi has a partly filled s shell, so in the real crystal those ions may split into two valences, and have no moments. In our tests the lowest forms of BaBiO₃, SrBiO₃ and BiO₂ had two Bi sites and no moments."]}, "run_times": {"this_calculation": ["r²SCAN single point, 2 runs (10 atoms, 5×5×5 k-mesh, spin-polarised): 15 to 16 s each on 4 vCPUs (Intel Xeon).", "r²SCAN single point, 11 runs (spin-polarised): from 9 s (10 atoms, 5×5×5 k-mesh) to 17 s (20 atoms, 75 k-points) on 16 vCPUs (AMD EPYC), summing to 2.3 min.", "Together these used 39 vCPU-minutes."]}}